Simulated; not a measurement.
{"material": "ZrO2 with uncompensated vacancies on 6.25% of the O sites, stress-free", "series": ["ZrO2 with n uncompensated anion vacancies, in a cell of 32 formula units, stress-free: the number n changes", "Fluorite oxides with 4 uncompensated anion vacancies, in a cell of 32 formula units, stress-free: the host changes"], "method": "Plane-wave PAW DFT in our DFT code, with static nuclei, in a neutral periodic cell of 32 formula units, Zr32O60. Structures were searched with the learned potential PET-MAD, which also proposed the steps, and relaxed on r²SCAN+rVV10's forces at the k-point (¼, ¼, ¼). Values in r²SCAN, PBEsol and LDA are each relaxed again in that functional, on its own lattice, and HSE06's are single points on the r²SCAN+rVV10 structures. Energies, gaps and charges are taken on four k-points that include Γ, after a search for lower electronic states, which also tries spin in the main method, and in the others if the gap is narrow. A gap is between the last filled and the first empty level there, a defect's included. The smooth cutoff is centred at 570 eV, or 510 eV in HSE06. The cell's edges are free and its angles held. The polar phase's long axis is a, its polar and spacer layers alternate along b, and its polar axis is c. Space groups are those of the pure oxides. The starting state was tested for a plateau by relaxing its atoms further, towards 0.001 eV/Å, and then its cell if they moved, and any fall of over 0.5 meV per formula unit was kept. The reversed states and any minimum on a route weren't tested so. Coordinations are Hoppe's effective ones, with their weighted bond lengths. The dopants' and vacancies' sites aren't searched again in the reversed state, so it can differ in energy. Uniform reversal is a climbing elastic band on which the rows of anions along c are held in step, as is the ions' net shift along a and b. The atoms are otherwise free. A barrier is its top over the starting state. That top wasn't tested for a second unstable direction, so a lower way may lie beside it. The polarisation is half the charge that a reversal moves along c, by Berry phases. Those phases, and the images' and the reversed state's energies, are at (¼, ¼, ¼). The steepest slope is the field along c at which the band's own path would run downhill throughout. Nothing is relaxed in a field, so it only estimates the intrinsic coercive field. Real films switch by nuclei and moving walls, at lower fields. The free path holds no atoms, and its barrier depends on the cell's size. It was searched with PET-MAD, on which its way between the saddles rests. The other methods have only the saddle that is highest in the main one. PET-MAD would relax an uncompensated vacancy as a charged one, so it searched with those filled, and DFT refined the summits with them empty. So a path that begins at such a vacancy wasn't looked for.", "known_errors": ["The checks against measurements give mean differences, for r²SCAN+rVV10 unless another method is named. Our marks were set beforehand. A value's is in brackets, and changes between compositions or stresses have to be within 50% of their size, with 80% going the right way.", "The polarisation by the tetragonal route, against spontaneous ones inferred from Y-doped HfO2 films: 12% off on 3 values (mark 20%). This met our marks.", "That polarisation, against √3 times the remanent one of (111) HfO2 films with Ce, Y or Zr: 2.1 times as large on 5 values (mark 20%); the changes are 46% off; 2 of 2 go the right way. This missed our marks. A remanent value counts only the part of a film that is polar and switches.", "The steepest slope of a uniform reversal's energy against its polarisation, on the route where it's least, against the coercive fields along c of (111) HfO2 films with Ce, Y or Zr: 7.7 times as large on 5 values (mark 50%). This missed our marks. Films switch by nuclei and moving walls.", "Barriers have no measured values. Other dopants weren't checked, nor the effects of vacancies or strain.", "VASP's r²SCAN+rVV10 differs by 4% on 22 barriers (of 74 meV per formula unit on average).", "In undoped crystals, on 24 barriers (of 106 meV per formula unit on average), the differences from the RPA are 5% for r²SCAN+rVV10, 7% for r²SCAN, 5% for PBEsol, 9% for LDA and 12% for HSE06.", "The free path is searched twice, the second time harder, and the lower sound one is kept. ", "Our DFT code warns that the Berry phases' mesh is coarse, but 2×2×4 k-points changed 15 polarisations by 0.3% at most.", "Another quasi-random arrangement of the dopants changed 48 uniform barriers by 11% on average, and 37 meV per formula unit at most."], "doubts": ["Some of these results are doubtful; see the notes after them."], "starting_state": {"r²SCAN+rVV10": {"a_b_c_A": [5.268, 5.065, 5.039], "volume_per_cation_site_A3": 33.61, "by_element": {"Zr": {"coordination": 6.3, "bond_A": 2.141, "bader_charge_e": 2.53}, "O": {"coordination": 3.4, "bond_A": 2.139, "bader_charge_e": -1.35}}, "mean_anion_shifts_from_fluorite_A": {"tetragonal_along_a": 0.381, "polar_along_c": 0.328, "antipolar_along_c": 0.321}}, "gap_eV": {"r²SCAN+rVV10": 1.4, "HSE06": 2.0}}, "uniform_reversal": {"by the tetragonal structure": {"motion": "The threefold oxygens go back through their fluorite sites, and the same layers end polar.", "barrier_meV_per_formula_unit": {"r²SCAN+rVV10": 43.0, "r²SCAN": 40.8, "PBEsol": 45.3, "LDA": 43.7, "HSE06": 39.0}, "polarisation_uC_per_cm2": {"r²SCAN+rVV10": 57.8, "r²SCAN": 55.3, "PBEsol": 59.0, "LDA": 61.5}, "steepest_slope_as_a_field_there_and_back_MV_per_cm": {"r²SCAN+rVV10": [10.7, 11.2], "r²SCAN": [10.6, 10.8], "PBEsol": [11.6, 11.7], "LDA": [11.9, 11.9]}, "reversed_state's_energy_meV_per_formula_unit": {"r²SCAN+rVV10": 0.3, "r²SCAN": 0.3, "PBEsol": 0.4, "LDA": 0.4}, "r²SCAN+rVV10": {"tetragonal_minimum": "yes", "anions'_mean_travel_against_the_cations_A": 0.656, "effective_charge_of_an_anion_over_that_travel_e": -1.97, "images": {"charge_switched_uC_per_cm2": [0.0, 13.9, 29.0, 35.9, 43.0, 50.4, 57.5, 73.3, 86.4, 92.8, 99.7, 106.9, 115.6], "energy_meV_per_formula_unit": [0.0, 20.7, 43.0, 38.9, 29.2, 19.8, 16.2, 30.8, 43.5, 39.1, 25.6, 9.3, 0.3], "largest_force_left_eV_per_A": 0.08}}, "top": {"r²SCAN+rVV10": {"a_b_c_A": [5.23, 5.084, 5.086], "volume_per_cation_site_A3": 33.81, "by_element": {"Zr": {"coordination": 6.0, "bond_A": 2.134, "bader_charge_e": 2.54}, "O": {"coordination": 3.2, "bond_A": 2.134, "bader_charge_e": -1.36}}, "mean_anion_shifts_from_fluorite_A": {"tetragonal_along_a": 0.315, "polar_along_c": -0.154, "antipolar_along_c": -0.122}}, "gap_eV": {"r²SCAN+rVV10": 1.3, "HSE06": 1.91}}}, "with the layers changing roles": {"motion": "The spacer layers turn polar as the polar ones turn into spacers. Halfway is the Pbcn structure, or the tetragonal one where the antipolar shift vanishes.", "barrier_meV_per_formula_unit": null, "no_polarisation": {"r²SCAN+rVV10": "The gap falls under 0.15 eV on this route.", "r²SCAN": "The gap falls under 0.15 eV on this route.", "PBEsol": "A Berry phase on this route couldn't be calculated.", "LDA": "The gap falls under 0.15 eV on this route."}, "reversed_state's_energy_meV_per_formula_unit": {"r²SCAN+rVV10": 32.6, "r²SCAN": 32.5, "PBEsol": 30.2, "LDA": 27.2}, "antipolar_shift_near_halfway_A": {"r²SCAN+rVV10": 0.01, "r²SCAN": 0.01, "PBEsol": 0.0, "LDA": -0.01}, "r²SCAN+rVV10": {"images": {"energy_meV_per_formula_unit": [0.0, 0.3, 5.0, 17.8, 37.9, 63.1, 78.3, 55.6, 65.7, 92.8, 106.1, 57.6, 94.3, 78.4, 70.6, 29.6, 50.0, 50.7, 71.4, 68.4, 108.3, 82.2, 51.6, 36.5, 32.6], "largest_force_left_eV_per_A": 2.25}}, "top": {"r²SCAN+rVV10": {"a_b_c_A": [5.173, 5.096, 5.082], "volume_per_cation_site_A3": 33.49, "by_element": {"Zr": {"coordination": 6.4, "bond_A": 2.158, "bader_charge_e": 2.55}, "O": {"coordination": 3.4, "bond_A": 2.155, "bader_charge_e": -1.36}}, "mean_anion_shifts_from_fluorite_A": {"tetragonal_along_a": 0.23, "polar_along_c": 0.006, "antipolar_along_c": 0.008}}, "gap_eV": {"r²SCAN+rVV10": 0.02, "HSE06": 0.3}}}, "across the cation planes": {"motion": "The threefold oxygens go on through a plane of cations, by the Pbcm structure. That moves charge the opposite way to the other two routes.", "barrier_meV_per_formula_unit": {"r²SCAN+rVV10": 83.8, "r²SCAN": 102.6, "PBEsol": 84.9, "LDA": 67.7, "HSE06": 124.5}, "polarisation_uC_per_cm2": {"r²SCAN+rVV10": 62.3, "r²SCAN": 64.3, "PBEsol": 61.7, "LDA": 60.9}, "steepest_slope_as_a_field_there_and_back_MV_per_cm": {"r²SCAN+rVV10": [10.1, 9.9], "r²SCAN": [11.7, 11.5], "PBEsol": [10.6, 10.3], "LDA": [9.2, 8.9]}, "reversed_state's_energy_meV_per_formula_unit": {"r²SCAN+rVV10": 3.1, "r²SCAN": 3.0, "PBEsol": 3.5, "LDA": 3.6}, "r²SCAN+rVV10": {"anions'_mean_travel_against_the_cations_A": 0.688, "effective_charge_of_an_anion_over_that_travel_e": -2.03, "images": {"charge_switched_uC_per_cm2": [0.0, 8.1, 18.0, 30.5, 45.7, 62.7, 79.6, 94.5, 106.8, 116.7, 124.6], "energy_meV_per_formula_unit": [0.0, 6.5, 25.2, 51.2, 74.5, 84.0, 74.6, 52.1, 27.1, 9.1, 3.1], "largest_force_left_eV_per_A": 0.06}}, "top": {"r²SCAN+rVV10": {"a_b_c_A": [5.307, 5.066, 4.803], "volume_per_cation_site_A3": 32.28, "by_element": {"Zr": {"coordination": 6.0, "bond_A": 2.139, "bader_charge_e": 2.52}, "O": {"coordination": 3.2, "bond_A": 2.131, "bader_charge_e": -1.34}}, "mean_anion_shifts_from_fluorite_A": {"tetragonal_along_a": 0.415, "polar_along_c": 0.642, "antipolar_along_c": 0.642}}, "gap_eV": {"r²SCAN+rVV10": 1.75, "HSE06": 2.35}}}}, "easiest_uniform_route": {"r²SCAN+rVV10": "by the tetragonal structure", "r²SCAN": "by the tetragonal structure", "PBEsol": "by the tetragonal structure", "LDA": "by the tetragonal structure", "HSE06": "by the tetragonal structure"}, "lowest_free_path_found": {"search": "PET-MAD relaxed 14 paths, towards 3 reversed states. The one that was kept, by its r²SCAN+rVV10 top, began as the route by the tetragonal structure, taken as a moving front. It has 2 high summits in PET-MAD, of which r²SCAN+rVV10 refined 2.", "barrier_meV_per_formula_unit": {"r²SCAN+rVV10": 37.7, "HSE06": 37.2}, "note": "Its rows of oxygen are in step at its top, as at a saddle of uniform reversal, though a single atom can lead the motion there. That top is lower than the bands above found.", "r²SCAN+rVV10": {"barrier_eV_per_cell": 1.21, "rows_of_oxygen_at_the_top": {"under a fifth of the way": 0, "on their way": 8, "over four fifths of the way": 0}}, "top": {"r²SCAN+rVV10": {"a_b_c_A": [5.208, 5.081, 5.083], "volume_per_cation_site_A3": 33.62, "by_element": {"Zr": {"coordination": 6.1, "bond_A": 2.141, "bader_charge_e": 2.54}, "O": {"coordination": 3.3, "bond_A": 2.14, "bader_charge_e": -1.36}}, "mean_anion_shifts_from_fluorite_A": {"tetragonal_along_a": 0.293, "polar_along_c": -0.111, "antipolar_along_c": -0.082}}, "gap_eV": {"r²SCAN+rVV10": 1.23, "HSE06": 1.85}}}, "changes": {"from": "ZrO2, stress-free", "the barrier to uniform reversal by the tetragonal structure, in meV per formula unit": {"r²SCAN+rVV10": 0.8, "r²SCAN": 0.0, "PBEsol": 3.8, "LDA": 4.7, "HSE06": -2.1, "methods_agree_on_the_sign": "no"}, "the barrier to uniform reversal across the cation planes, in meV per formula unit": {"r²SCAN+rVV10": -45.3, "r²SCAN": -39.8, "PBEsol": -49.9, "LDA": -63.0, "HSE06": -39.3, "methods_agree_on_the_sign": "yes"}, "the barrier on the lowest free path found, in meV per formula unit": {"r²SCAN+rVV10": -4.5, "HSE06": -3.7, "methods_agree_on_the_sign": "yes among these, but there is no value in r²SCAN, PBEsol and LDA"}, "the polarisation that reverses by the tetragonal structure, in μC/cm²": {"r²SCAN+rVV10": 4.1, "r²SCAN": 3.6, "PBEsol": 4.5, "LDA": 5.1, "methods_agree_on_the_sign": "yes"}, "the polarisation that reverses across the cation planes, in μC/cm²": {"r²SCAN+rVV10": -4.2, "r²SCAN": -3.5, "PBEsol": -4.5, "LDA": -5.2, "methods_agree_on_the_sign": "yes"}}, "r²SCAN+rVV10_structure_at_the_top_by_the_tetragonal_structure": {"cell_A": [[10.459, 0.0, 0.0], [0.0, 10.169, 0.0], [0.0, 0.0, 10.172]], "fractional_positions": {"Zr": "0.9885 0.9954 0.0267; 0.9927 0.0028 0.5311; 0.0081 0.2465 0.2815; 0.0089 0.2458 0.7836; 0.9909 0.5017 0.0315; 0.9944 0.5016 0.5326; 0.0103 0.7455 0.2832; 0.0075 0.7400 0.7804; 0.2564 0.0068 0.2839; 0.2577 0.0027 0.7846; 0.2400 0.2402 0.0395; 0.2450 0.2406 0.5288; 0.2569 0.5026 0.2802; 0.2581 0.4983 0.7817; 0.2434 0.7495 0.0333; 0.2429 0.7447 0.5321; 0.4964 0.0043 0.0294; 0.4915 0.0043 0.5299; 0.5130 0.2478 0.2743; 0.5096 0.2424 0.7867; 0.4886 0.5058 0.0299; 0.4889 0.4983 0.5282; 0.5093 0.7476 0.2831; 0.5023 0.7487 0.7803; 0.7602 0.0019 0.2806; 0.7565 0.9981 0.7760; 0.7482 0.2493 0.0264; 0.7421 0.2482 0.5330; 0.7615 0.5072 0.2833; 0.7486 0.5041 0.7737; 0.7409 0.7454 0.0287; 0.7393 0.7402 0.5358", "O": "0.1101 0.1125 0.3977; 0.1452 0.1128 0.6545; 0.1056 0.1166 0.9122; 0.0877 0.3546 0.1309; 0.1641 0.3595 0.3834; 0.0856 0.3580 0.6353; 0.1655 0.3568 0.8825; 0.1446 0.6161 0.1524; 0.1073 0.6134 0.4031; 0.1447 0.6151 0.6530; 0.1025 0.6126 0.9017; 0.0878 0.8645 0.1360; 0.1672 0.8554 0.3837; 0.0844 0.8562 0.6312; 0.1576 0.8616 0.8836; 0.3905 0.1339 0.1588; 0.3949 0.1400 0.6432; 0.3606 0.1374 0.9012; 0.3355 0.3943 0.1247; 0.4120 0.3825 0.3769; 0.3314 0.3952 0.6219; 0.4195 0.3991 0.8708; 0.3950 0.6363 0.1535; 0.3561 0.6328 0.4019; 0.4019 0.6325 0.6518; 0.3516 0.6368 0.9028; 0.3351 0.8932 0.1306; 0.4152 0.8965 0.3795; 0.3383 0.8874 0.6381; 0.4090 0.8923 0.8848; 0.6483 0.1123 0.1438; 0.6002 0.1173 0.4018; 0.6427 0.1194 0.6580; 0.5869 0.3589 0.1233; 0.6648 0.3607 0.3802; 0.5922 0.3708 0.6363; 0.6664 0.3474 0.8743; 0.6447 0.6145 0.1531; 0.6071 0.6177 0.4109; 0.6033 0.6136 0.8945; 0.5841 0.8558 0.1310; 0.6666 0.8588 0.3787; 0.5878 0.8540 0.6303; 0.6539 0.8708 0.8893; 0.9059 0.1298 0.1531; 0.8536 0.1372 0.4040; 0.8956 0.1338 0.6541; 0.8477 0.1224 0.9040; 0.8384 0.3897 0.1384; 0.9155 0.3949 0.3832; 0.8389 0.3890 0.6330; 0.9105 0.3779 0.8919; 0.8956 0.6353 0.1520; 0.8584 0.6395 0.4024; 0.8875 0.6323 0.6529; 0.8510 0.6252 0.9031; 0.8330 0.8898 0.1273; 0.9209 0.8997 0.3715; 0.8354 0.8931 0.6218; 0.9064 0.8797 0.8783"}}, "notes_on_the_results": {"doubts": ["The free path reaches the same state as the route by the tetragonal structure over a lower top whose rows are also in step, so that band's barrier may be only an upper bound. The rest of the free path needn't be uniform, though.", "A force of 1.05 eV/Å is left in the top of the route with the layers changing roles, so its energy isn't given.", "In r²SCAN, PBEsol and LDA, the top of the route with the layers changing roles didn't settle, so it has no value there.", "In r²SCAN+rVV10 the band with the layers changing roles doubles back, so its top isn't counted as this route's barrier, and nor are the other methods'.", "In images of the route with the layers changing roles, our DFT code warned of changed_order and no_initial_moments.", "The search for electronic states lowered the top of the route with the layers changing roles by 0.08 eV a cell in r²SCAN+rVV10 and 0.26 eV a cell in HSE06. The lower energy is used, but the atoms weren't relaxed again in that state.", "In the top of the route with the layers changing roles our DFT code warned of cancelled_moments.", "In r²SCAN+rVV10 the top of the route with the layers changing roles has almost no gap, for which these k-points are few.", "r²SCAN+rVV10 found no saddle near the free path's top, which was only relaxed across PET-MAD's path, and wasn't relaxed in other functionals."]}, "run_times": ["tighter r²SCAN+rVV10 relaxations of the phases in our DFT code, 4 runs (92 atoms): 90 to 147 s each on 8 vCPUs (Intel Xeon).", "one route's r²SCAN+rVV10 relaxations and elastic bands in our DFT code, with starts and steps from PET-MAD, 4 runs (92 atoms): 847 to 26,288 s each on 8 vCPUs (AMD EPYC).", "a search for paths with PET-MAD, and its r²SCAN+rVV10 saddles in our DFT code, 2 runs (92 atoms): 3,916 to 4,172 s each on 16 vCPUs (Intel Xeon).", "r²SCAN+rVV10 single points in our DFT code, with a search for lower electronic states and Bader charges (92 atoms): 1,386 s on 16 vCPUs (AMD EPYC).", "the phases, bands and saddle relaxed again in r²SCAN, in our DFT code, with steps from PET-MAD (92 atoms): 22,005 s on 8 vCPUs (AMD EPYC).", "tighter r²SCAN relaxations of the phases in our DFT code (92 atoms): 273 s on 8 vCPUs (Intel Xeon).", "r²SCAN single points in our DFT code, with a search for lower electronic states (92 atoms): 1,557 s on 8 vCPUs (Intel Xeon).", "the phases, bands and saddle relaxed again in PBEsol, in our DFT code, with steps from PET-MAD (92 atoms): 24,918 s on 8 vCPUs (Intel Xeon).", "tighter PBEsol relaxations of the phases in our DFT code (92 atoms): 512 s on 8 vCPUs (Intel Xeon).", "PBEsol single points in our DFT code, with a search for lower electronic states (92 atoms): 918 s on 8 vCPUs (Intel Xeon).", "the phases, bands and saddle relaxed again in LDA, in our DFT code, with steps from PET-MAD (92 atoms): 20,231 s on 8 vCPUs (Intel Xeon).", "tighter LDA relaxations of the phases in our DFT code (92 atoms): 172 s on 8 vCPUs (Intel Xeon).", "LDA single points in our DFT code, with a search for lower electronic states (92 atoms): 701 s on 8 vCPUs (Intel Xeon).", "HSE06 single points in our DFT code, with a search for lower electronic states (92 atoms): 224 s on one H100.", "r²SCAN+rVV10 single points in our DFT code, with a search for lower electronic states and Berry phases (92 atoms): 7,697 s on 16 vCPUs (Intel Xeon).", "r²SCAN single points in our DFT code, with a search for lower electronic states and Berry phases (92 atoms): 13,589 s on 8 vCPUs (Intel Xeon).", "PBEsol single points in our DFT code, with a search for lower electronic states and Berry phases (92 atoms): 4,570 s on 8 vCPUs (AMD EPYC).", "LDA single points in our DFT code, with a search for lower electronic states and Berry phases (92 atoms): 1,969 s on 8 vCPUs (AMD EPYC)."]}